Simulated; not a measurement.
{"formula": "SrBiInCl6", "space_group": "P-31c", "property": "Bader charges", "method": {"name": "r²SCAN+rVV10, with Bader's analysis of the density", "program": "our DFT code", "known_error": "In our tests on over 100 crystals, our DFT code's and VASP's mean charges of an element differed by 0.01 e in the median, and by about 0.3 e at most, in perchlorates, where our DFT code's match a calculation with all the electrons."}, "notes": ["A Bader charge is not an oxidation state: in a salt it's usually smaller, and in an alloy it also counts how the atoms share the space.", "Our own script averages the atoms' charges, and gives any maximum of the density on a bond between two like atoms of a non-metal or metalloid to those atoms.", "The values leave out spin–orbit coupling.", "The remaining notes are on the crystal's structure and ground state.", "Without spin–orbit coupling, the gap in r²SCAN+rVV10 of a compound of Pb, Bi or Po can be far wider than the real one, as it is in PbTe and Bi₂Te₃.", "With spin–orbit coupling a gap in r²SCAN+rVV10 is usually too narrow, so it needn't be nearer the real one than the gap without."], "structure": {"cell": {"a": 7.353, "c": 12.653}, "sites": [["Sr", "2c", "1/3", "2/3", 0.25], ["Bi", "2d", "2/3", "1/3", 0.25], ["In", "2b", 0, 0, 0], ["Cl", "12i", 0.0175, 0.3729, 0.6284]], "relaxed_in": "r²SCAN+rVV10", "starting_structure": "a calculated one from the Alexandria database"}, "values": {"mean_charges_e": {"Sr": 1.63, "Bi": 1.75, "In": 0.85, "Cl": -0.71}, "mean_basin_volumes_Å3": {"Sr": 19.1, "Bi": 20.4, "In": 31.6, "Cl": 36.2}}, "ground_state": {"method": "r²SCAN+rVV10", "program": "our DFT code", "energy_above_hull_meV_per_atom": 109, "magnetic_order": "none"}, "notes_on_the_results": {"notes": ["The basins leave out 3% of the cell, where the density is under 0.001 electrons per bohr³."]}, "run_times": {"this_property": ["Our DFT code, r²SCAN+rVV10 single point with Bader charges (18 atoms, 75 k-points): 13 s on 16 vCPUs (Intel Xeon)."]}}